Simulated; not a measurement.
{"material": "amorphous SiO₂/largely crystalline HfO₂ with an oxide layer of 75% Tb and 25% Sc", "family": "dipole layers between amorphous silica and largely crystalline hafnia", "design": {"dopant": "Sc", "codopant": "Tb", "share": 75}, "added_cations_1e14_per_cm2": {"Sc": 1.81, "Tb": 5.44}, "method": "Learned potentials made this structure. NEP89 quenched the two films, and PET-MAD relaxed them, and then, with every mass set to 25 u, melted the middle of the stack at 5000 K, held it at 3200 K for 4.5 ps, cooled it to 1400 K in 9 ps and then to 100 K, and relaxed it. r²SCAN in our DFT code at 500 eV (PAW, Γ point, dipole correction) then relaxed it for up to 12 steps, towards 0.12 eV/Å. Atoms tagged 0 stayed where the potentials put them, and those tagged 2 moved as one body. The undoped stacks' and crystalline oxides' values were calculated beforehand in our DFT code, with the same PAW files. A threshold shift is the vacuum step of a blank, which is the same stack with a layer of HfO₂, less this stack's. The learned potential is poor for open 4f shells, so it melted Y in place of Tb, and only the DFT relaxation tells the two apart. There Tb is trivalent, with its 4f electrons held in the core, so their levels are left out of the gap.", "check_against_measurements": "This method missed its check: for six elements, differences between mean shifts were 0.32 V off, where 0.25 was allowed and predicting no change gives 0.44. That supports a large change's direction, and not its size. The other quantities are unchecked. Measured with Sc alone, in other stacks: −0.05 V for a whole film of its oxide, with fixed charge taken out (Adachi et al., ECS Transactions 11(4), 157, 2007). No measured shift was compared for Tb.", "limits": "There is no silicon channel, gate metal or fixed charge, and the layer was put at the interface by hand. The potentials have no explicit long-range electrostatics. PET-MAD's energies favour large dipoles more than r²SCAN's do, so it probably exaggerates differences between layers. The slab's free faces can set its gap. The melt's height is fixed by an assumed volume for each oxide, which the added thickness mostly repeats.", "note": "This is one small glass. Its step scatters from glass to glass by 0.6 to 1.2 V, depending on the layer, so only the mean of many is a prediction. A state's shares are as our DFT code divides it among the atoms, and another division would give other shares.", "caution": "Some of these results are doubtful; see the notes after them.", "zero_of_the_shifts": "The blank only adds HfO₂ to HfO₂, which should shift nothing, yet its vacuum step lies 0.26 ± 0.05 V from that of the stack with no layer, for an unknown cause. So the zero of these shifts is unsure by about that much, and those from the blank were mostly more negative than the measured ones. This layer's mean shift is negative from the blank and positive from the stack with no layer, so the calculation doesn't show which way it moves a threshold.", "threshold_shift_of_all_cells_V": {"mean": -0.254, "standard_error": 0.078, "cells": 127, "mean_from_the_stack_with_no_layer": 0.014}, "r2SCAN": {"vacuum_step_hafnia_less_silica_eV": -2.363, "slab_gap_eV": 2.988, "highest_filled_state_shares": {"O": 0.93, "Si": 0.01, "Hf": 0.0, "Tb": 0.02, "Sc": 0.03}, "lowest_empty_state_shares": {"O": 0.47, "Si": 0.0, "Hf": 0.45, "Tb": 0.07, "Sc": 0.0}, "threshold_shift_V": 0.541, "largest_force_left_eV_per_angstrom": 0.104, "dopants": {"Sc": {"effective_coordination_number": 4.16, "oxygen_bond_angstrom": 2.042, "share_of_its_oxygens_on_Si": 0.0, "share_of_its_oxygens_on_Hf": 0.89}, "Tb": {"effective_coordination_number": 4.87, "oxygen_bond_angstrom": 2.264, "share_of_its_oxygens_on_Si": 0.41, "share_of_its_oxygens_on_Hf": 0.76}}, "Si_O_Si_bridges": 40, "oxygens_on_one_Si": 16, "O_O_bonds": 0}, "structure_from_the_learned_potentials": {"cell_angstrom": [10.5, 10.5, 29.0], "elements": "O O Si O O O O O O Si Si Si Si O O Si O Si O O O Si Si O O Si O O Si O O O O Si O Si Si O O Si O O O O O O O O Si O O O Si O O O O Si Si Si Si O Si Si O O O O O Si O O Hf O O Hf O Hf Hf O O O Hf Hf O O Hf O Hf O Hf O O O Hf O Hf O O O O O Hf O O O O O O O O O O O O O O O O Hf O O Hf Hf O O O Hf O O Hf Hf O O O Hf O O Hf Hf O Hf Hf Hf Tb Tb O Sc Sc Tb O O Tb O O O Tb O O O O Tb O O", "tags": "11001001010010001110111011101010100111100110100101100101011000010011101021212121212121112222221211111221222211121111211111121122221122221221212211111111111111111111", "positions_angstrom": [[7.874, 1.506, 11.495], [4.485, 8.564, 9.93], [0.344, 5.976, 6.216], [9.718, 9.804, 5.404], [3.073, 2.003, 8.703], [4.152, 6.838, 7.903], [7.251, 0.693, 5.288], [7.486, 4.814, 11.699], [0.529, 8.757, 7.523], [6.454, 0.831, 10.921], [0.458, 9.596, 8.895], [3.5, 6.407, 6.476], [4.901, 4.507, 14.834], [6.832, 5.11, 6.766], [0.654, 3.058, 7.947], [5.507, 4.121, 6.634], [6.913, 10.297, 9.775], [9.26, 8.419, 11.1], [7.764, 5.604, 9.129], [6.113, 8.684, 7.908], [1.162, 2.428, 10.461], [4.353, 2.862, 9.364], [7.237, 5.969, 10.625], [4.323, 5.068, 6.019], [2.006, 9.519, 12.356], [1.694, 8.328, 11.302], [1.182, 10.406, 14.72], [5.189, 3.599, 8.142], [1.42, 2.031, 8.951], [5.562, 2.706, 5.762], [5.616, 6.355, 10.662], [8.28, 10.356, 7.492], [5.872, 10.488, 12.237], [6.818, 10.139, 8.175], [4.544, 0.043, 5.372], [1.417, 0.31, 13.171], [0.974, 1.992, 16.989], [4.901, 7.96, 12.591], [9.601, 9.159, 9.7], [5.759, 1.071, 5.926], [3.595, 9.379, 7.523], [3.621, 5.533, 15.054], [5.407, 1.868, 10.27], [9.48, 6.137, 7.145], [8.089, 7.325, 11.037], [8.721, 3.647, 7.496], [3.735, 7.748, 5.514], [2.865, 7.167, 11.324], [0.486, 8.895, 5.889], [1.052, 4.868, 12.776], [0.182, 7.742, 11.643], [1.92, 6.02, 6.693], [4.563, 8.34, 8.327], [0.056, 0.888, 12.442], [1.916, 9.595, 5.444], [3.782, 3.874, 10.452], [0.292, 7.362, 5.319], [4.484, 7.43, 11.09], [5.691, 9.242, 13.292], [8.717, 0.44, 6.02], [3.476, 9.358, 5.894], [0.119, 4.393, 5.737], [10.071, 3.192, 6.731], [8.949, 0.651, 12.45], [9.642, 1.796, 6.019], [0.574, 0.648, 8.519], [4.446, 9.634, 14.342], [1.655, 9.02, 9.84], [1.21, 0.531, 17.622], [8.234, 5.179, 7.633], [8.768, 9.579, 12.133], [5.866, 0.78, 7.522], [6.516, 5.982, 22.185], [6.022, 3.388, 19.068], [4.768, 7.096, 21.894], [8.25, 10.002, 18.863], [6.515, 4.609, 23.657], [4.693, 4.804, 19.502], [1.269, 3.319, 23.285], [2.904, 5.929, 20.127], [3.018, 4.61, 23.656], [9.031, 9.997, 16.952], [8.268, 8.569, 23.281], [1.297, 4.601, 19.53], [1.27, 9.824, 21.698], [8.803, 5.265, 14.527], [5.981, 2.354, 17.25], [8.871, 8.2, 19.218], [3.016, 5.982, 22.182], [3.017, 9.859, 23.657], [10.017, 0.736, 22.181], [10.017, 4.612, 23.658], [3.018, 2.169, 23.711], [6.518, 7.418, 23.71], [1.199, 10.393, 19.532], [1.269, 4.573, 21.701], [2.62, 4.503, 16.692], [7.626, 6.597, 17.241], [6.452, 9.343, 18.323], [6.167, 1.027, 15.683], [2.838, 8.216, 16.685], [8.266, 4.574, 21.702], [8.268, 3.318, 23.284], [3.107, 3.789, 18.748], [10.018, 2.17, 23.709], [3.016, 7.418, 23.707], [4.768, 1.847, 21.894], [10.018, 7.421, 23.709], [9.487, 7.636, 15.241], [4.296, 6.004, 17.91], [1.721, 7.526, 14.476], [8.266, 9.823, 21.697], [5.525, 7.514, 15.862], [10.177, 5.777, 20.085], [4.65, 1.057, 17.881], [1.514, 5.799, 17.942], [8.267, 7.098, 21.893], [7.617, 3.094, 15.851], [6.455, 6.076, 19.906], [8.242, 1.057, 15.863], [9.859, 0.69, 19.96], [6.668, 0.711, 20.107], [7.591, 6.997, 15.146], [6.517, 0.733, 22.184], [8.667, 4.389, 18.525], [3.011, 0.512, 20.06], [10.017, 9.862, 23.65], [1.268, 8.569, 23.281], [4.767, 9.82, 21.7], [1.269, 1.85, 21.894], [8.363, 6.298, 19.197], [2.704, 7.401, 18.546], [4.768, 4.571, 21.699], [6.518, 2.168, 23.71], [6.518, 9.86, 23.656], [4.768, 8.566, 23.283], [1.152, 8.602, 18.815], [8.267, 1.849, 21.893], [3.017, 0.733, 22.185], [3.627, 7.747, 14.945], [1.267, 7.098, 21.892], [4.926, 10.338, 19.406], [10.016, 5.984, 22.185], [4.768, 3.318, 23.283], [2.298, 3.413, 11.914], [3.979, 1.332, 14.872], [4.776, 3.266, 13.799], [5.772, 7.505, 17.767], [0.366, 6.014, 14.077], [8.013, 2.749, 19.755], [7.789, 1.542, 17.941], [0.682, 3.162, 18.153], [0.54, 8.892, 16.081], [10.1, 2.085, 16.126], [2.332, 2.478, 16.199], [6.996, 8.614, 13.993], [7.523, 3.738, 13.484], [6.249, 5.314, 14.51], [4.724, 3.697, 16.293], [8.45, 1.23, 13.882], [0.926, 4.811, 15.686], [9.403, 4.225, 16.477], [4.257, 8.453, 19.128], [2.561, 1.478, 13.176]]}, "structure_after_r2SCAN": {"cell_angstrom": [10.5, 10.5, 29.0], "elements": "O O Si O O O O O O Si Si Si Si O O Si O Si O O O Si Si O O Si O O Si O O O O Si O Si Si O O Si O O O O O O O O Si O O O Si O O O O Si Si Si Si O Si Si O O O O O Si O O Hf O O Hf O Hf Hf O O O Hf Hf O O Hf O Hf O Hf O O O Hf O Hf O O O O O Hf O O O O O O O O O O O O O O O O Hf O O Hf Hf O O O Hf O O Hf Hf O O O Hf O O Hf Hf O Hf Hf Hf Tb Tb O Sc Sc Tb O O Tb O O O Tb O O O O Tb O O", "tags": "11001001010010001110111011101010100111100110100101100101011000010011101021212121212121112222221211111221222211121111211111121122221122221221212211111111111111111111", "positions_angstrom": [[7.874, 1.614, 11.339], [4.445, 8.626, 9.919], [0.344, 5.976, 6.216], [9.718, 9.804, 5.404], [3.059, 2.012, 8.686], [4.152, 6.838, 7.903], [7.251, 0.693, 5.288], [7.482, 4.867, 11.567], [0.529, 8.757, 7.523], [6.441, 0.925, 10.844], [0.458, 9.596, 8.895], [3.5, 6.407, 6.476], [4.844, 4.724, 14.654], [6.832, 5.11, 6.766], [0.654, 3.058, 7.947], [5.507, 4.121, 6.634], [6.881, 10.308, 9.774], [9.236, 8.521, 11.119], [7.751, 5.722, 9.087], [6.113, 8.684, 7.908], [1.157, 2.452, 10.439], [4.314, 2.9, 9.332], [7.229, 6.079, 10.577], [4.323, 5.068, 6.019], [2.023, 9.699, 12.293], [1.682, 8.427, 11.345], [1.086, 10.58, 14.619], [5.189, 3.599, 8.142], [1.416, 2.031, 8.937], [5.562, 2.706, 5.762], [5.613, 6.474, 10.701], [8.28, 10.356, 7.492], [5.851, 10.675, 12.2], [6.818, 10.139, 8.175], [4.544, 0.043, 5.372], [1.379, 0.481, 13.086], [0.884, 2.266, 16.814], [4.888, 8.138, 12.596], [9.593, 9.192, 9.698], [5.759, 1.071, 5.926], [3.595, 9.379, 7.523], [3.553, 5.74, 14.814], [5.37, 1.927, 10.217], [9.48, 6.137, 7.145], [8.083, 7.407, 11.074], [8.721, 3.647, 7.496], [3.735, 7.748, 5.514], [2.864, 7.272, 11.422], [0.486, 8.895, 5.889], [0.92, 5.061, 12.568], [0.156, 7.879, 11.732], [1.92, 6.02, 6.693], [4.563, 8.34, 8.327], [0.026, 1.015, 12.329], [1.916, 9.595, 5.444], [3.753, 3.956, 10.38], [0.292, 7.362, 5.319], [4.474, 7.543, 11.111], [5.65, 9.465, 13.267], [8.717, 0.44, 6.02], [3.476, 9.358, 5.894], [0.119, 4.393, 5.737], [10.071, 3.192, 6.731], [8.926, 0.802, 12.333], [9.642, 1.796, 6.019], [0.574, 0.648, 8.519], [4.376, 9.869, 14.26], [1.638, 8.999, 9.839], [1.115, 0.812, 17.453], [8.234, 5.179, 7.633], [8.734, 9.712, 12.107], [5.866, 0.78, 7.522], [6.387, 6.27, 21.976], [5.942, 3.656, 18.871], [4.638, 7.383, 21.685], [8.122, 10.261, 18.687], [6.385, 4.896, 23.448], [4.576, 5.045, 19.302], [1.139, 3.606, 23.076], [2.784, 6.208, 19.924], [2.888, 4.897, 23.447], [8.961, 10.238, 16.803], [8.138, 8.856, 23.072], [1.167, 4.887, 19.319], [1.14, 10.111, 21.49], [8.715, 5.466, 14.326], [5.944, 2.629, 17.059], [8.774, 8.47, 19.025], [2.886, 6.27, 21.974], [2.887, 10.146, 23.448], [9.888, 1.023, 21.972], [9.888, 4.899, 23.449], [2.888, 2.456, 23.503], [6.388, 7.706, 23.501], [1.077, 10.654, 19.332], [1.139, 4.86, 21.493], [2.537, 4.781, 16.479], [7.496, 6.853, 17.077], [6.337, 9.614, 18.12], [6.147, 1.263, 15.514], [2.757, 8.39, 16.479], [8.136, 4.861, 21.494], [8.138, 3.606, 23.076], [2.985, 4.053, 18.579], [9.888, 2.458, 23.5], [2.887, 7.705, 23.499], [4.638, 2.134, 21.686], [9.888, 7.709, 23.5], [9.396, 7.776, 15.156], [4.187, 6.248, 17.717], [1.62, 7.722, 14.298], [8.136, 10.11, 21.488], [5.406, 7.705, 15.666], [10.059, 6.073, 19.894], [4.549, 1.321, 17.608], [1.394, 6.064, 17.732], [8.137, 7.385, 21.685], [7.54, 3.337, 15.722], [6.323, 6.354, 19.724], [8.206, 1.283, 15.709], [9.739, 0.971, 19.771], [6.527, 0.991, 19.898], [7.495, 7.182, 14.991], [6.387, 1.02, 21.976], [8.593, 4.694, 18.335], [2.887, 0.792, 19.851], [9.887, 10.149, 23.442], [1.139, 8.856, 23.072], [4.637, 10.108, 21.491], [1.139, 2.137, 21.686], [8.231, 6.579, 19.014], [2.603, 7.663, 18.34], [4.639, 4.858, 21.491], [6.388, 2.456, 23.502], [6.388, 10.147, 23.447], [4.638, 8.854, 23.075], [1.056, 8.874, 18.592], [8.137, 2.137, 21.685], [2.887, 1.02, 21.977], [3.522, 7.942, 14.704], [1.137, 7.386, 21.684], [4.796, 10.628, 19.165], [9.887, 6.271, 21.977], [4.639, 3.605, 23.074], [2.237, 3.575, 11.837], [3.931, 1.547, 14.813], [4.763, 3.447, 13.661], [5.646, 7.767, 17.561], [0.238, 6.241, 13.818], [7.976, 3.025, 19.549], [7.731, 1.788, 17.768], [0.554, 3.426, 17.98], [0.45, 9.05, 15.97], [10.031, 2.358, 15.924], [2.249, 2.754, 16.048], [6.973, 8.885, 13.962], [7.434, 3.837, 13.36], [6.19, 5.523, 14.332], [4.655, 3.952, 16.126], [8.417, 1.456, 13.731], [0.877, 5.059, 15.466], [9.35, 4.515, 16.278], [4.14, 8.736, 18.921], [2.5, 1.663, 13.118]]}, "notes_on_the_results": {"known_limit": "Where our DFT code holds a lanthanide's 4f shell in the core, it uses pslibrary's PAW files with an added f projector. That projector was set by agreement with VASP, so a repeat in VASP isn't wholly independent. "}, "run_times": ["melt and quench of 2 cells with the learned potential PET-MAD, 64 runs (164 atoms): 1,965 to 4,419 s each on 4 vCPUs (AMD EPYC, Intel Xeon).", "r²SCAN relaxation in our DFT code, 128 runs (164 atoms): 109 to 863 s each on 16 vCPUs (AMD EPYC, Intel Xeon).", "HSE06 single point in our DFT code, 4 runs (164 atoms): 542 to 845 s each on 16 vCPUs (AMD EPYC, Intel Xeon)."]}